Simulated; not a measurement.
{"formula": "C4H9Li2MoNO9", "space_group": "C2/m", "property": "lattice thermal conductivity", "of": {"temperature_K": 600}, "method": {"name": "the phonons' Boltzmann equation by relaxation times, with three-phonon and isotope scattering, and wave-like tunnelling between branches, on forces from r²SCAN+U+rVV10", "program": "The DFT code and phono3py 4.13, with our own scripts for the force constants", "known_error": "In our tests near 300 K, some in PBEsol, crystals that were too anharmonic for this method or had imaginary modes came out at 0.3 to 4 times the measured value."}, "notes": ["Hydrogen's zero-point motion is large, and its effect on the force constants is left out. An element's sites are numbered in the order in which the structure lists them.", "Wavevectors q are in the reciprocal axes of the conventional cell.", "The remaining notes are on the crystal's structure and ground state.", "In our tests on oxides, the gap in r²SCAN with a U missed measured ones by 0.5 eV on average, and was about as often too wide as too narrow."], "caution": "Some of these results are doubtful; see the notes after them.", "structure": {"cell": {"a": 12.812, "b": 14.209, "c": 5.093, "beta": 96.19}, "sites": [["Li", "4g", 0, 0.0993, 0], ["Li", "4h", 0, 0.217, 0.5], ["Mo", "4i", 0.1475, 0, 0.5429], ["C", "8j", 0.1524, 0.4129, 0.6642], ["C", "8j", 0.1569, 0.3724, 0.3907], ["O", "4i", 0.0962, 0, 0.8489], ["O", "8j", 0.0935, 0.2073, 0.8594], ["O", "8j", 0.0956, 0.0975, 0.3682], ["O", "8j", 0.0932, 0.3104, 0.3095], ["O", "8j", 0.2302, 0.4031, 0.2623], ["N", "4i", 0.2867, 0, 0.2934], ["H", "4i", 0.2498, 0, 0.1054], ["H", "8j", 0.071, 0.4209, 0.7065], ["H", "8j", 0.0997, 0.2474, 1.018], ["H", "8j", 0.161, 0.1771, 0.8516], ["H", "8j", 0.1873, 0.3599, 0.8018]], "relaxed_in": "r²SCAN+U+rVV10 (U = 2.7 eV on Mo)", "starting_structure": "a measured one from the Crystallography Open Database"}, "values": {"conductivity_W_per_m_K": null}, "ground_state": {"method": "r²SCAN+U+rVV10", "program": "dft", "energy_above_hull_meV_per_atom": 104, "magnetic_order": "none"}, "notes_on_the_results": {"notes": ["The conductivity isn't settled, since the fitted force constants give imaginary phonons, among them one of 31i cm⁻¹ at q = (0, 0, 1/2) (in the Brillouin zone of C2/m), with 52% of its kinetic energy on C (47% on C1), 29% on H (15% on H2 and 13% on H5) and 15% on O, so the crystal may be unstable at 0 K in this method, though the error from the fit or the k-points can be as large in a soft mode.", "With the imaginary modes simply left out, phono3py gives 1.8 W/(m K) at 600 K, as a mean over directions, with principal values from 1.5 to 2.0. That is by relaxation times and tunnelling, and without four-phonon scattering. It may be far off, and counts as no value. In our test in DFT, five real crystals with modes of up to 110i cm⁻¹ came out at 0.3 to 1.9 times their measured conductivities.", "Its harmonic spectrum, by frozen waves, leaves it unsettled whether any mode is imaginary. The lowest came out at 28i cm⁻¹ at q = (0, 0, 1/2)."]}, "run_times": {"this_property": ["Drawing of randomly displaced supercells: 8 s on 4 vCPUs (Intel Xeon).", "r²SCAN+U+rVV10 single point, 74 runs: from 13 s (156 atoms, 3 k-points) to 89 s (260 atoms, 4 k-points) on 16 vCPUs, summing to 43 min.", "r²SCAN+U DFPT permittivity and Born charges with their ground state (52 atoms, 24 k-points, further k-points of its own for the field's response): 69 s on 16 vCPUs (Intel Xeon).", "phono3py, harmonic phonons, after a fit of force constants to given forces (52 atoms, 90 q-points): 19 min on 16 vCPUs (AMD EPYC).", "phono3py, phonon Boltzmann transport by relaxation times with three-phonon scattering, after a fit of force constants to given forces (52 atoms, 90 q-points): 29 min on 16 vCPUs (AMD EPYC).", "Together these used 24 vCPU-hours."]}}